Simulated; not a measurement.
{"formula": "C8H8Br2", "space_group": "P2_1/c", "property": "electric field gradients and quadrupole couplings", "method": {"name": "r²SCAN+rVV10", "program": "dft", "known_error": "In our tests on 74 crystals, 83 quadrupole couplings of various elements lay typically 10% from the measured ones, and within 25% four times in five, though small ones can be far off."}, "notes": ["The gradients are for atoms at rest. Vzz is the tensor's principal value of largest size. A coupling is the size of eQVzz/h, for the isotope's tabulated quadrupole moment Q (Stone, IAEA, INDC(NDS)-0833, 2021). A site's number counts its element's sites in the structure's order.", "Our tests had no ²H. Where water or a CH₃, NH₃ or NH₄ group turns, a measured coupling is an average, and can be far smaller.", "The remaining notes are on the crystal's structure and ground state.", "In a crystal of molecules, the gap in r²SCAN+rVV10 was typically 35 to 45% narrower than by G₀W₀ in our tests."], "values": {"sites": {"C1": {"Vzz_1e21_V_per_m2": 2.95, "asymmetry": 0.16}, "C2": {"Vzz_1e21_V_per_m2": 2.55, "asymmetry": 0.53}, "C3": {"Vzz_1e21_V_per_m2": 3.05, "asymmetry": 0.1}, "C4": {"Vzz_1e21_V_per_m2": 4.84, "asymmetry": 0.2}, "H1": {"Vzz_1e21_V_per_m2": 2.82, "asymmetry": 0.06, "isotope": "2H", "quadrupole_coupling_size_MHz": 0.195, "highest_NQR_line_MHz": 0.15}, "H2": {"Vzz_1e21_V_per_m2": 2.77, "asymmetry": 0.03, "isotope": "2H", "quadrupole_coupling_size_MHz": 0.191, "highest_NQR_line_MHz": 0.145}, "H3": {"Vzz_1e21_V_per_m2": 2.83, "asymmetry": 0.06, "isotope": "2H", "quadrupole_coupling_size_MHz": 0.195, "highest_NQR_line_MHz": 0.15}, "H4": {"Vzz_1e21_V_per_m2": 2.75, "asymmetry": 0.03, "isotope": "2H", "quadrupole_coupling_size_MHz": 0.19, "highest_NQR_line_MHz": 0.144}, "Br": {"Vzz_1e21_V_per_m2": 69.6, "asymmetry": 0.06, "Vzz_axis": "towards a neighbouring C", "isotope": "79Br", "quadrupole_coupling_size_MHz": 520, "highest_NQR_line_MHz": 260}}}, "structure": {"cell": {"a": 8.66, "b": 4.5, "c": 10.455, "beta": 100.62}, "sites": [["C", "4e", 0.0191, 0.1992, 0.1033], ["C", "4e", 0.1304, 0.6521, 0.4708], ["C", "4e", 0.1481, 0.0491, 0.0743], ["C", "4e", 0.2675, 0.6821, 0.9418], ["H", "4e", 0.0345, 0.1425, 0.683], ["H", "4e", 0.2357, 0.4802, 0.8862], ["H", "4e", 0.264, 0.0884, 0.1316], ["H", "4e", 0.3565, 0.6381, 0.0276], ["Br", "4e", 0.3836, 0.5784, 0.3285]], "relaxed_in": "r²SCAN+rVV10", "starting_structure": "a measured one from the Crystallography Open Database"}, "ground_state": {"method": "r²SCAN+rVV10", "program": "dft", "energy_above_hull_meV_per_atom": 106, "magnetic_order": "none"}, "notes_on_the_results": {"notes": ["Among the atoms of Br, Vzz lies along 2 different directions.", "By Löwdin's projections, Br's p orbital along the axis of Vzz holds 1.25 electrons, and the two across it 1.96 each on average. These counts move charge from anions to cations, so they compare only between sites with like neighbours, and to about 0.03 electron. In our tests such counts followed large changes of a gradient, but not always those of about 10%.", "The remaining notes are on the crystal's structure and ground state.", "Its volume ends 7% smaller than in the measured structure from which it began. The calculation leaves out thermal and zero-point expansion."]}, "run_times": {"this_property": ["r²SCAN+rVV10 single point with electric field gradients (36 atoms, 96 k-points): 10 s on 16 vCPUs (AMD EPYC).", "r²SCAN+rVV10 single point (36 atoms, 96 k-points): 7 s on 16 vCPUs (AMD EPYC).", "Together these used 4.5 vCPU-minutes."]}}